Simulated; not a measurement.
{"formula": "Ba6Fe8S15", "space_group": "I4/m", "property": "surface energy and band edges", "of": {"face": "(1 0 0)", "termination": "S, with half a plane of Ba at 0.67 Å, 2 S at 0.96 Å and 2 Fe at 1.75 Å beneath it as cut"}, "method": {"name": "r²SCAN on a slab, with HSE06 for the band edges that are marked so", "program": "dft", "known_error": "Magnets with a gap are untested, and on ten faces of other crystals ionisation energies were on average 0.8 eV too low in r²SCAN and 0.4 eV off in HSE06, and up to 1.7 and 1.1 too low."}, "notes": ["Those differ slightly, which adds to the error of any difference between the runs, and can by itself fail a check.", "The slab was started in the crystal's magnetic order, and no other was tried at the face.", "The band edges are the crystal's own, and leave out the face's states in the gap.", "The moments are sizes, for each element's outermost atoms, however deep those lie. Each is within a sphere whose radius is about 0.4 of its atom's shortest bond, so a change in that bond at the face changes the value by that alone.", "The cut isn't flat, but goes round some atoms.", "The cut breaks 18.8 Ba–S (3.10 to 3.53 Å) bonds per nm², for the two new faces together.", "The slab's atoms weren't shaken in DFT, so any distortion that orders the orbitals at the face may have been missed. In our tests with a U on six faces whose ions have a choice of orbitals, shaking lowered two surface energies, by 12 and 23%.", "The slab is bare and stoichiometric. A learned potential (PET-OMat) chose its cut and starting positions, from which r²SCAN relaxed it, with its middle held. A reconstruction may have been missed.", "The remaining notes are on the crystal's structure and ground state.", "r²SCAN's large moments can open a gap in a chalcogenide or pnictide of Fe, Co or Ni that is really a metal, as FeSe is, though a real gap may also be over twice as wide.", "r²SCAN can choose the wrong magnetic order, or give one to a crystal that really has none."], "caution": "Some of these results are doubtful; see the notes after them.", "values": {"surface_energy_J_per_m2": 0.46, "ionisation_energy_eV": 4.16, "electron_affinity_eV": 3.8, "ionisation_energy_hse06_eV": 4.41, "electron_affinity_hse06_eV": 3.25, "gap_at_face_eV": 0.24, "filled_surface_states_above_valence_top_eV": 0.12, "tensile_surface_stress_averaged_over_directions_N_per_m": 0.8, "outer_atoms_move_out_from_slab_middle_A": {"S": 0.01}, "moment_within_spheres_of_topmost_atoms_μB": {"Fe": 3.31}, "their_moment_within_spheres_in_the_crystal_μB": {"Fe": 3.31}}, "structure": {"cell": {"a": 11.55, "c": 10.15}, "sites": [["Ba", "4e", 0, 0, 0.3044], ["Ba", "8h", 0.1266, 0.2516, 0], ["Fe", "16i", 0.0636, 0.3452, 0.3703], ["S", "2a", 0, 0, 0], ["S", "4c", 0, 0.5, 0], ["S", "8h", 0.3065, 0.6105, 0], ["S", "16i", 0.078, 0.7233, 0.2304]], "relaxed_in": "r²SCAN", "starting_structure": "a measured one from the Crystallography Open Database", "slab": {"atoms": 116, "thickness_A": 23.1, "surface_cell": {"a": 10.15, "b": 11.55, "gamma": 90.0}}}, "ground_state": {"method": "r²SCAN", "program": "dft", "energy_above_hull_meV_per_atom": 14, "magnetic_order": "antiferromagnetic"}, "notes_on_the_results": {"notes": ["In HSE06 the crystal and the slab may have their open shells in different states, so its band edges are less sure.", "Another cut of this face gives 0.67 J/m²."]}, "run_times": {"this_property": ["The learned potential PET-OMat, first guess at the structure, which DFT may not use (58 atoms): 12 s on 4 vCPUs (AMD EPYC).", "The learned potential PET-OMat, screening and relaxations of candidate slabs, 6 runs: from 7 s (at most 96 atoms) to 14 min (at most 200 atoms, 11 faces) on 16 vCPUs (AMD EPYC), summing to 23 min.", "r²SCAN relaxation in a fixed cell, 8 runs (spin-polarised, cell with vacuum): from 2.4 min (58 atoms, 6 k-points, 6 steps) to 17 min (116 atoms, 6 k-points, 6 steps) on 16 vCPUs, summing to 51 min.", "r²SCAN relaxation in a fixed cell, 5 runs (spin-polarised, cell with vacuum): from 6.2 min (174 atoms, 6 k-points, 4 steps) to 18 min (174 atoms, 12 k-points, 6 steps) on 32 vCPUs, summing to 48 min.", "r²SCAN single point, 23 runs (spin-polarised): from 29 s (58 atoms, 3×3×3 k-mesh) to 13 min (174 atoms, 6 k-points, cell with vacuum) on 16 vCPUs (AMD EPYC), summing to 94 min.", "r²SCAN single point, 4 runs (spin-polarised, cell with vacuum): from 7.8 min (116 atoms, 20 k-points) to 24 min (174 atoms, 20 k-points) on 32 vCPUs, summing to 62 min.", "r²SCAN single point with band energies, 7 runs (spin-polarised): from 21 s (58 atoms, 8 k-points, bands at 1 k-point) to 28 min (174 atoms, 6 k-points, bands at 12 k-points, cell with vacuum) on 16 vCPUs (AMD EPYC), summing to 1.7 h.", "r²SCAN single point with band energies (174 atoms, 20 k-points, bands at 14 k-points, spin-polarised, cell with vacuum): 26 min on 32 vCPUs (AMD EPYC).", "HSE06 single point with band energies, 2 runs (58 atoms, 4 k-points, bands at 3 k-points, spin-polarised): 32 min to 1.9 h each on 32 vCPUs (AMD EPYC).", "PBEsol+U single point (58 atoms, 2 k-points, spin-polarised): 2.1 min on 4 vCPUs (AMD EPYC).", "PBEsol+U search for the lowest filling of the orbitals (58 atoms, 2 k-points, spin-polarised, light settings): 7.6 min on 16 vCPUs (AMD EPYC).", "PBEsol+U single point (58 atoms, 2 k-points, spin-polarised): 38 s on 4 vCPUs (AMD EPYC).", "HSE06 single point, 2 runs (58 atoms, 4 k-points, spin-polarised, cell with vacuum): 12 to 19 min each on 16 vCPUs (AMD EPYC).", "HSE06 single point, 2 runs (116 atoms, 2 k-points, spin-polarised, cell with vacuum): 16 to 17 min each on 32 vCPUs (Intel Xeon).", "HSE06 single point, out of memory, 2 runs (116 atoms, 4 k-points, spin-polarised, cell with vacuum): 25 to 34 s each on 16 vCPUs (AMD EPYC).", "Together these used 251 vCPU-hours.", "These runs were for 6 cuts of its faces together."]}}